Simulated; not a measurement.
{"formula": "La12AlGe5", "space_group": "Immm", "property": "orbital make-up of the electronic states", "method": {"name": "r²SCAN, with Löwdin's projections of the states", "program": "our DFT code", "known_error": "In our tests on 61 crystals, our DFT code and VASP agreed within 0.05 eV on a centre and 1 point on a share nine times in ten, but another choice of orbitals often changes a share by 10 to 60% of itself, and typically moves a centre by 0.1 eV, or by 0.3 for an early metal's d and 0.7 for a metal's p."}, "notes": ["Our DFT code projects the states on free atoms' orbitals, made orthogonal by Löwdin's method, and our own script averages over energy, so counts and shares are approximate.", "A shell's centre is the mean energy of the middle 80% of its filled states, over all its element's atoms, and its marks are the means around their 10% and 90% points. Its count includes its share of the bonds, so a formally empty shell has one too.", "Energies are from the Fermi level, and states are counted down to −12 eV, or −17 for La 5d, Al 3p, Ge 4s and Ge 4p. A shell may have gaps between its marks, so its centre is a mean and needn't be a level. Weight in a distant band can pull a mark far out, and the centre too.", "Densities of states are of both spins, and are converged to about 5%, except beside narrow peaks and in dips. Those at the Fermi level are averaged over about 0.1 eV, so beside a steep edge they take in its tail.", "The rest of the states lies in shells that aren't named, such as most elements' outer s, or in no orbital, as between the atoms. Most metals' empty p shells aren't projected on, so their neighbours' counts and shares take in part of that weight.", "The d shell of La is wide enough to take in part of the neighbours' states, so its weight in the filled states and at the Fermi level can be too high.", "The f shell of La is empty in the free atom, so its count is mixed in from other states, and its weight in the filled states and at the Fermi level depends much on the projection."], "caution": "The crystal's structure or ground state is in some doubt; see the notes after the results.", "structure": {"cell": {"a": 9.982, "b": 10.443, "c": 10.658}, "sites": [["La", "8l", 0, 0.1967, 0.2507], ["La", "8m", 0.2871, 0, 0.1738], ["La", "8n", 0.2345, 0.3236, 0], ["Al", "2a", 0, 0, 0], ["Ge", "2c", 0.5, 0.5, 0], ["Ge", "4h", 0, 0.37, 0.5], ["Ge", "4j", 0.5, 0, 0.383]], "relaxed_in": "r²SCAN", "starting_structure": "a calculated one from the Alexandria database"}, "values": {"filled_shells": {"La 5d": {"electrons_per_atom": 2.1, "centre_eV": -1.38, "lower_mark_eV": -4.4, "upper_mark_eV": -0.2}, "La 4f": {"electrons_per_atom": 0.1, "centre_eV": -1.12, "lower_mark_eV": -3.3, "upper_mark_eV": -0.2}, "Al 3p": {"electrons_per_atom": 2.3, "centre_eV": -1.05, "lower_mark_eV": -2.2, "upper_mark_eV": -0.5}, "Ge 4s": {"electrons_per_atom": 1.3, "centre_eV": -8.1, "lower_mark_eV": -9.5, "upper_mark_eV": -6.4}, "Ge 4p": {"electrons_per_atom": 2.8, "centre_eV": -2.07, "lower_mark_eV": -3.6, "upper_mark_eV": -0.9}}, "states_at_the_fermi_level_per_eV_per_atom": 0.73, "mean_states_per_eV_per_atom_in_ranges_from_the_fermi_level": {"−1.5 to 0 eV": 0.88, "−0.3 to 0 eV": 0.77, "0 to 0.3 eV": 0.92, "0 to 1.5 eV": 1.32}, "shares_at_the_fermi_level_percent": {"La 5d": 78, "La 4f": 7, "Ge 4p": 6, "Al 3p": 1, "the rest": 8}, "states_at_the_fermi_level_per_eV_per_atom_of_its_element": {"La 5d": 0.85, "La 4f": 0.076, "Al 3p": 0.19, "Ge 4s": 0.011, "Ge 4p": 0.16}}, "ground_state": {"method": "r²SCAN", "program": "our DFT code", "energy_above_hull_meV_per_atom": 84, "magnetic_order": "ferromagnetic", "kind_of_order_is_decided_in_this_method": false}, "notes_on_the_results": {"notes": ["Within 1.5 eV of the Fermi level the density of states, per eV and atom and averaged over about 0.1 eV, is highest (2.24) at the upper end of that range. Within 1.5 eV of the Fermi level it is lowest (0.73) at −0.05 eV.", "The remaining notes are on the crystal's structure and ground state.", "The magnetic order is undecided, since a rougher run with opposed spins, which are slight within the atomic spheres, ended near or below parallel spins and wasn't followed up. DFT often gives a metal weak moments that the real one lacks, so this one's may not be real."]}, "run_times": {"this_property": ["Our DFT code, r²SCAN single point with density of states (18 atoms, 5×5×5 k-mesh, 9×9×9 k-mesh for the density of states, spin-polarised): 2.6 min on 16 vCPUs (AMD EPYC)."]}}